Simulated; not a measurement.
{"formula": "MnHf5N6", "space_group": "C2/m", "property": "Bader charges", "method": {"name": "r²SCAN, with Bader's analysis of the density", "program": "our DFT code", "known_error": "In our tests on over 100 crystals, our DFT code's and VASP's mean charges of an element differed by 0.01 e in the median, and by about 0.3 e at most, in perchlorates, where our DFT code's match a calculation with all the electrons."}, "notes": ["A Bader charge is not an oxidation state: in a salt it's usually smaller, and in an alloy it also counts how the atoms share the space.", "Our own script averages the atoms' charges, and gives any maximum of the density on a bond between two like atoms of a non-metal or metalloid to those atoms.", "Electrons between the atoms, as in an electride, count as an atom's unless the density has a maximum there.", "The values leave out spin–orbit coupling.", "The remaining notes are on the crystal's structure and ground state.", "r²SCAN can give a metal moments that are too large, or that the real one lacks, and can choose the wrong order."], "values": {"mean_charges_e": {"Mn": 1.26, "Hf": 2.11, "N": -1.97}, "mean_basin_volumes_Å3": {"Mn": 9.5, "Hf": 10.9, "N": 12.3}}, "structure": {"cell": {"a": 5.527, "b": 9.577, "c": 5.524, "beta": 109.48}, "sites": [["Mn", "2a", 0, 0, 0], ["Hf", "2d", 0, 0.5, 0.5], ["Hf", "4g", 0, 0.3342, 0], ["Hf", "4h", 0, 0.1614, 0.5], ["N", "4i", 0.2531, 0, 0.7518], ["N", "8j", 0.2464, 0.3311, 0.745]], "relaxed_in": "r²SCAN", "starting_structure": "a calculated one from the Alexandria database"}, "ground_state": {"method": "r²SCAN", "program": "our DFT code", "energy_above_hull_meV_per_atom": 30, "magnetic_order": "antiferromagnetic"}, "run_times": {"this_property": ["Our DFT code, r²SCAN single point with Bader charges (48 atoms, 192 k-points, spin-polarised): 6.9 min on 16 vCPUs (Intel Xeon)."]}}